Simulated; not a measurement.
{"step": "Si(CH3)2(OC(CF3)(CHC(CF3)(O)))* → hfac* + Si(CH3)2*", "abbreviations": {"hfac": "hexafluoroacetylacetonate, C5HO2F6"}, "face": "Ir(111)", "about": "Part of a network of reactions for the thermal atomic layer deposition of Ir on itself. The slab was cut from the crystal at rev-vdW-DF2's lattice (a = 3.859 Å), and is 11.1 Å thick, with its lowest 67% of atoms held. In rev-vdW-DF2's tests of this slab with Cl, CO and an adatom, a finer k-mesh than the energies' moved an energy of adsorption by up to 0.02 eV (1.0%), a wider cell (where the site was the same) by 0.05 eV (2.3%), and more held layers by 0.06 eV (2.9%), where the percentages are of those energies' mean size.", "method": "Plane-wave PAW DFT in our DFT code. rev-vdW-DF2 made the structures and vibrations, from starts that learned potentials proposed, and r²SCAN+rVV10, optB88-vdW and RPBE are single points on those structures. optB88-vdW is close kin to rev-vdW-DF2, so their agreement shows little, and RPBE has no dispersion, so it binds large fragments too weakly. A star marks what is adsorbed. Each fragment is alone in its cell on a clean face, where a film that grows is crowded and rough. Energies are electronic, with no zero-point energy unless they say so. The slab is Ir150, with its lowest 100 atoms held, in a cell of 1.61 nm² by 30 Å, with a dipole correction. Its k-mesh is 2×2 shifted for structures and 3×3 shifted for energies, which are extrapolated from a Gaussian smearing of 0.2 eV. Each energy had a search for lower electronic states. rev-vdW-DF2's also tested for a magnet, and the other methods have spin only where it found one. Wavenumbers are with the slab held still, so by the reduced mass the stretch of a bond to one of its atoms is too low, by up to about half where that atom is much the lighter. Reactants and products are each at their lowest found, and apart, from runs that aren't among those timed here. Atoms count as bonded within 1.22 times the sum of their covalent radii plus 0.1 Å, and hollows of different stacking aren't told apart.", "search": "The learned potential PET-MAD began 18 scans and 40 guesses with the bonds half made, and refined the lowest, which it also tried at 24 other places. Another learned potential climbed from 32 copies of the lowest tops. DFT tried 2 of the lowest paths, and a lower one may exist. Moves between sites and conformers are taken to be faster than the step. One calculator jumped between all these structures, which is the likely cause of any warning on its trajectory's energy.", "known_errors": ["Against 15 barriers of small molecules on Ru, Rh, Ir and NiAl, derived from measurements (three are those of functionals that match molecular beams, one of them RPBE), the mean absolute error was 0.41 eV (46% of the mean size) in rev-vdW-DF2, 0.50 (55%) in r²SCAN+rVV10, 0.35 (39%) in optB88-vdW and 0.16 (18%) in RPBE. On average rev-vdW-DF2 put the 7 from the gas 0.56 eV (77%) too low, the 5 splittings on the surface 0.29 eV (31%) too low and the 3 recombinations 0.28 eV (22%) too high. In rev-vdW-DF2, 29 differences between them of over 0.2 eV (0.87 on average) were 58% off, and 86% had the right sign. So rev-vdW-DF2 missed our pass mark (0.2 eV and 25%, with differences under 50% off and 85% right in sign). RPBE met it. Trends between faces are barely tested. No measured case had a halogen, a precursor or a large ligand, or was on Mo or a silicide.", "A random 162 steps were searched again on PET-MAD alone, about three times as hard and from another seed. In rev-vdW-DF2 its top was over 0.1 eV lower (about 14% of a typical barrier) in 24, and that much higher in 11. Only 10 of the lower ones were converged saddles that lead to the products, and those were at most 0.5 eV lower.", "As a test of the program alone, VASP made r²SCAN+rVV10 single points on the same structures for 1099 steps of smaller fragments without spin. Its barriers differed from our DFT code's by a mean 0.004 eV (0.6% of their mean size), and by at most 0.03."], "outcome": "The top is a saddle that was converged on DFT's forces, with a negative curvature along its mode. DFT relaxations from its two sides gave the structures before and after it. Those could stop at 0.05 eV/Å, so either may be a shelf and no true minimum.", "top_above_the_reactants_eV": {"rev-vdW-DF2": 0.68, "r²SCAN+rVV10": 0.84, "optB88-vdW": 0.68, "RPBE": 0.42, "range": "0.42 eV, 64% of their mean size (0.16 eV without RPBE)"}, "reaction_energy_eV": {"rev-vdW-DF2": 0.29, "r²SCAN+rVV10": 0.25, "optB88-vdW": 0.41, "RPBE": 0.18, "range": "0.23 eV, 81% of their mean size (0.16 eV without RPBE)", "signs": "agree"}, "rates": {"about": "By transition-state theory, at kT/h over the highest in free energy of the top and the two sides, with no tunnelling, diffusion or count of equivalent paths. Where two fragments meet, a constant is per site, and is to be multiplied by both coverages. The adsorbate's atoms vibrate harmonically on a rigid slab, with imaginary modes and those under 50 cm⁻¹ raised to that, which understates the entropy of what is loosely bound.", "°C": [200, 300, 400], "forward": {"rev-vdW-DF2_zero_point_change_to_the_top_eV": -0.04, "rev-vdW-DF2_prefactor_over_the_top_at_300_°C_per_s": "5.4e+13", "log10_rate_constant_per_s": {"rev-vdW-DF2": [6.9, 8.1, 9.0], "r²SCAN+rVV10": [5.1, 6.7, 7.8], "optB88-vdW": [6.8, 8.1, 9.0], "RPBE": [9.6, 10.3, 10.9], "range": [4.5, 3.6, 3.1], "range_without_RPBE": [1.8, 1.4, 1.2]}}, "backward": {"rev-vdW-DF2_zero_point_change_to_the_top_eV": 0.0, "rev-vdW-DF2_prefactor_over_the_top_at_300_°C_per_s": "1.5e+13", "log10_rate_constant_per_s": {"rev-vdW-DF2": [9.0, 9.7, 10.3], "r²SCAN+rVV10": [6.8, 8.0, 8.8], "optB88-vdW": [10.2, 10.8, 11.1], "RPBE": [10.5, 11.0, 11.3], "range": [3.7, 3.0, 2.5], "range_without_RPBE": [3.4, 2.8, 2.3]}}}, "in_rev-vdW-DF2": {"apart": {"Si(CH3)2(OC(CF3)(CHC(CF3)(O)))*": "Si to 1 Ir; C to 1 Ir (×3); O to 1 Ir", "Si(CH3)2*": "Si to 2 Ir", "hfac*": "O to 1 Ir; C to 1 Ir (×3); O to 2 Ir"}, "along_the_path": {"before": {"eV_against_the_top_on_the_structures_mesh": -0.67, "parting_Si5–O10_Å": 1.7, "bonded": "Si to 1 Ir; C to 1 Ir (×3); O to 1 Ir"}, "top": {"eV_against_the_top_on_the_structures_mesh": 0.0, "parting_Si5–O10_Å": 2.39, "bonded": "Si to 2 Ir; C to 1 Ir (×2); O to 1 Ir"}, "after": {"eV_against_the_top_on_the_structures_mesh": -0.01, "parting_Si5–O10_Å": 2.76, "bonded": "Si to 2 Ir; C to 1 Ir (×2); O to 1 Ir"}}, "at_the_top": {"bonds_to_the_slab_Å": {"Si5–Ir(s)": [2.39, 2.56], "C12–Ir(s)": [2.17], "C14–Ir(s)": [2.18], "O15–Ir(s)": [2.01]}, "own_bonds_Å": {"C1–Si5": 1.88, "Si5–C6": 1.88, "O10–C11": 1.23, "C11–C12": 1.47, "C12–C14": 1.52, "C14–O15": 1.38, "C14–C16": 1.54, "C16–F17": 1.36, "C16–F18": 1.36, "C16–F19": 1.35, "C11–C20": 1.56, "C20–F21": 1.35, "C20–F22": 1.35, "C20–F23": 1.35}, "bader_charge_e": 0.0, "bader_charges_e": {"C1": -0.72, "Si5": 2.16, "C6": -0.71, "O10": -1.13, "C11": 0.95, "C12": -0.11, "C14": 0.5, "O15": -0.92, "C16": 1.74, "F17": -0.61, "F18": -0.64, "F19": -0.64, "C20": 1.74, "F21": -0.64, "F22": -0.63, "F23": -0.61}, "work_function_eV": {"clean": 5.75, "with_it": 5.71}, "d_band_centre_of_the_bonded_atoms_when_clean_eV": -2.13, "largest_move_of_a_slab_atom_Å": 0.12, "wavenumbers_cm-1": "104i 35 45 52 53 61 62 66 98 105 110 141 151 160 171 179 191 199 229 239 250 290 300 311 395 416 464 483 499 513 539 574 602 638 658 686 696 714 732 733 755 793 819 829 937 977 1034 1060 1077 1096 1106 1120 1175 1199 1215 1227 1333 1365 1376 1377 1388 1592 2921 2921 2991 2994 2999 3017 3019", "structure_Å": "C1 0.00 0.00 3.13; H2 0.12 -0.48 4.12; H3 -0.41 1.01 3.26; H4 1.00 0.09 2.68; Si5 -1.20 -1.04 2.13; C6 -2.68 -1.46 3.20; H7 -2.33 -1.83 4.18; H8 -3.28 -0.55 3.35; H9 -3.33 -2.23 2.76; O10 -0.06 -2.89 3.12; C11 0.21 -4.08 2.90; C12 1.35 -4.62 2.15; H13 1.52 -5.68 2.41; C14 2.65 -3.85 2.06; O15 2.47 -2.49 1.98; C16 3.61 -4.17 3.22; F17 3.03 -3.82 4.40; F18 3.88 -5.50 3.30; F19 4.78 -3.51 3.13; C20 -0.74 -5.11 3.58; F21 -0.53 -6.39 3.20; F22 -2.04 -4.80 3.31; F23 -0.57 -5.05 4.92; Ir(s) -0.70 -2.13 0.05; Ir(s) -2.04 0.24 0.08; Ir(s) 0.65 -4.55 0.09; Ir(s) 3.41 -4.48 0.11; Ir(s) 2.08 -2.10 0.05"}}, "notes": ["Whatever has over nine atoms other than H is in a wider cell than the rest. Each energy is taken against its own cell's clean slab."], "run_times": ["a search for a fragment's poses with the learned potential PET-MAD (173 atoms): 2,201 s on 16 vCPUs (Intel Xeon).", "a search for a step's saddles with the learned potential PET-MAD (173 atoms): 1,809 s on 16 vCPUs (Intel Xeon).", "rev-vdW-DF2 search for a saddle and its ends in our DFT code, with the learned potential PET-MAD choosing the steps (173 atoms): 3,948 s on 16 vCPUs (Intel Xeon).", "rev-vdW-DF2 relaxation of a slab in our DFT code (150 atoms): 177 s on 16 vCPUs (AMD EPYC).", "a run of our DFT code that needed more memory, 2 runs (150 to 173 atoms): 260 to 517 s each on 16 vCPUs (AMD EPYC, Intel Xeon).", "rev-vdW-DF2 single point on a slab in our DFT code, with a search for lower electronic states, 2 runs (150 to 173 atoms): 962 to 1,704 s each on 32 vCPUs (AMD EPYC, Intel Xeon).", "r²SCAN+rVV10 single point on a slab in our DFT code, with a search for lower electronic states, 2 runs (150 to 173 atoms): 475 to 850 s each on 16 vCPUs (AMD EPYC).", "optB88-vdW single point on a slab in our DFT code, with a search for lower electronic states, 2 runs (150 to 173 atoms): 189 to 297 s each on 16 vCPUs (AMD EPYC).", "RPBE single point on a slab in our DFT code, with a search for lower electronic states, 2 runs (150 to 173 atoms): 123 to 226 s each on 16 vCPUs (AMD EPYC).", "rev-vdW-DF2 single point on a slab in our DFT code, with a search for lower electronic states (150 atoms): 111 s on 16 vCPUs (AMD EPYC).", "searches for saddles and their ends with a learned potential, and not DFT (173 atoms): 21 s on one shared H100.", "rev-vdW-DF2 force constants of an adsorbate by finite differences in our DFT code, 4 runs (173 atoms): 1,543 to 4,631 s each on 16 vCPUs (AMD EPYC)."]}